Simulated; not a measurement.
{"formula": "NaCN", "space_group": "Pmmn", "property": "band gap", "method": {"name": "HSE06, without phonons or spin–orbit coupling, but for the values that name the coupling", "program": "dft"}, "notes": ["HSE06's band edges were sought on its k-mesh, at points where the ground state's bands lie at or near their edges, and where its own levels pointed to a narrower gap. So a place that symmetry doesn't fix is usually taken from those bands, and is only rough.", "Coordinates of k are in the reciprocal axes of the conventional cell."], "caution": "The crystal's structure or ground state is in some doubt; see the notes after the results.", "structure": {"origin_choice": 2, "cell": {"a": 3.604, "b": 5.392, "c": 4.853}, "sites": [["Na", "2a", 0.25, 0.25, 0.2147], ["C", "2b", 0.25, 0.75, 0.3768], ["N", "2b", 0.25, 0.75, 0.1361]], "relaxed_in": "r²SCAN", "starting_structure": "a calculated one from the Materials Project"}, "values": {"band_gap_eV": 6.85, "gap_type": "indirect", "valence_top_at": "near k = (0.16, 0, 0.5)", "conduction_bottom_at": "zone-boundary point k = (0.5, 0.5, 0.5)", "least_direct_gap_eV": 7.09, "least_direct_gap_at": "near k = (0.43, 0.24, 0.5)", "band_gap_with_spin_orbit_eV": 6.85}, "ground_state": {"method": "r²SCAN", "program": "dft", "energy_above_hull_meV_per_atom": 191, "band_gap_eV": 5.67, "magnetic_order": "none"}, "notes_on_the_results": {"notes": ["Spin–orbit coupling doesn't change the gap in r²SCAN on this structure, and so is taken not to change HSE06's.", "The remaining notes are on the crystal's structure and ground state.", "Learned potentials relaxed some other structures of this formula and put them higher, and DFT didn't calculate them, so one may still be lower."], "on_the_method": {"known_error": "In our tests on 19 crystals other than halides to which it gave over 6 eV, HSE06 missed the measured gap, mostly an edge of absorption, by 0.65 eV on average, and was usually too narrow."}}, "run_times": {"this_property": ["HSE06 single point with band energies (6 atoms, 54 k-points, bands at 7 k-points): 9 s on 16 vCPUs (AMD EPYC).", "r²SCAN+SOC single point with band energies (6 atoms, 120 k-points, with a search for the band edges over many further k-points): 5 s on 16 vCPUs (AMD EPYC).", "Together these used 3.7 vCPU-minutes.", "Of these, the runs added for a study of the band edges with spin–orbit coupling (methods run: r²SCAN+SOC) used 80 vCPU-seconds.", "A calculation may also rest on runs that weren't added for it."]}}